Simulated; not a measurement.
{"material": "amorphous Al₀.₈Ga₀.₂O₁.₂₉N₀.₁₄ on GaN", "family": "amorphous insulators on GaN and silicon carbide", "design": {"channel": "GaN", "host": "Al", "guest": "Ga", "share": 0.2, "nitrogen": 0.1}, "what": "one periodic stack of amorphous Al₀.₈Ga₀.₂O₁.₂₉N₀.₁₄ and GaN(0001), with two interfaces", "formula": "Al44Ga131H18N129O78", "method": "Quenched from the melt with the learned potential PET-MAD, and partly relaxed in r²SCAN with the channel's inner planes held. The barriers use this stack's line-up, HSE06 edges for the channel, and dielectric-dependent PBE0 edges for the vibrating glass. The channel is two mirrored halves, whose backs are capped with hydrogen and face each other across a gap.", "check_against_measurements": {"summary": "Barriers for holes were compared with 18 photoemission values from three groups, mostly of simple oxides on GaN. A change of insulator within one group's values was 0.63 eV off, against 1.03 eV for predicting no change, but among the metal oxides alone it was hardly better than predicting no change. Barriers for electrons failed the same check (1.6 eV off, no better than no change), and oxynitrides, the interface's own dipole and the other properties are unchecked.", "properties": {"barrier for holes": {"bar": "missed, with an error in a change of 0.63 eV, where 0.5 was allowed and predicting no change gives 1.03", "least_change_taken_as_resolved": "0.65 eV"}}, "failed": {"barrier for electrons": "an error in a change of 1.63 eV, against a bar of 0.50 and 1.60 for predicting no change"}}, "known_limit": "Against 12 measured cases on GaN and SiC, ten of this method's conduction edges were within about 0.8 eV, as often high as low. MgO's was about 3 eV too low, and that of an oxide of Al and Ti 1.5 eV too high. So a change in the barrier for electrons between insulators was no better than predicting none.", "caveats": ["By our own rule, a cell is partly crystallised if its cations' strongest Bragg peak is over half a perfect crystal's. Glassy ones have 0.15 to 0.4 of it, and some lie between.", "The hybrid's gaps of these glasses can miss those of real films by about 2 eV either way. Silica's is 9.9 eV against a measured 8.9 (Afanas'ev and Stesmans, 2000), and MgO's barriers on GaN are 2.3 eV for holes and 0.1 for electrons, against a measured 1.2 and 2.8 (Supardan and colleagues, 2019)."], "against_photoemission": "This very pair wasn't compared. In the check's Al₂O₃ on GaN, the insulator's conduction edge over the channel's valence edge is 0.13 eV above the median of 3 series of measurements (whose values span 0.8 eV), and the barrier for holes is within 0.1 eV of the median of 2 series of measurements (whose values span 0.8 eV). Nitrogen moves the valence edge, and this design may miss by another amount.", "quench_ps": 13.8, "partly_crystallised": false, "strongest_bragg_peak_of_the_cations": 0.228, "barriers_ev": {"electrons": 2.066, "holes": 0.898}, "r2scan_gap_at_one_k_point_ev": 0.907, "largest_force_left_ev_angstrom": 0.033, "structure_from_learned_potential": {"lattice_angstrom": [[9.567, 5.524, 0.0], [-9.567, 5.524, 0.0], [0.0, 0.0, 45.999]], "sites_fractional": [["Ga", 0.9977, 0.4942, 0.6117], ["Ga", 0.1669, 0.835, 0.6094], ["Ga", 0.9966, 0.9972, 0.6079], ["Ga", 0.1563, 0.3262, 0.6064], ["Ga", 0.3397, 0.6666, 0.6095], ["Ga", 0.3345, 0.165, 0.6111], ["Ga", 0.4853, 0.483, 0.6073], ["Ga", 0.6631, 0.8279, 0.6075], ["Ga", 0.4924, 0.9933, 0.6117], ["Ga", 0.6623, 0.3377, 0.6114], ["Ga", 0.831, 0.6639, 0.608], ["Ga", 0.8287, 0.1635, 0.6084], ["N", 0.167, 0.6644, 0.5988], ["N", 0.3308, 0.9983, 0.5953], ["N", 0.1655, 0.1623, 0.5965], ["N", 0.3248, 0.4954, 0.5941], ["N", 0.5, 0.8327, 0.5953], ["N", 0.4967, 0.3253, 0.5941], ["N", 0.6577, 0.6563, 0.5966], ["N", 0.8293, 0.9963, 0.595], ["N", 0.6606, 0.1659, 0.5987], ["N", 0.8338, 0.4977, 0.5966], ["N", 0.9976, 0.8307, 0.5951], ["N", 0.9915, 0.3296, 0.5944], ["Ga", 0.1666, 0.6661, 0.5544], ["Ga", 0.3334, 0.0004, 0.5536], ["Ga", 0.1678, 0.166, 0.5534], ["Ga", 0.3325, 0.5, 0.5524], ["Ga", 0.4996, 0.8338, 0.5531], ["Ga", 0.4997, 0.3316, 0.5527], ["Ga", 0.6653, 0.6649, 0.5532], ["Ga", 0.8331, 1.0, 0.5527], ["Ga", 0.6649, 0.1667, 0.5545], ["Ga", 0.8333, 0.4987, 0.5539], ["Ga", 0.0003, 0.8332, 0.5529], ["Ga", 0.9987, 0.3334, 0.5527], ["N", 0.0, 0.5, 0.5396], ["N", 0.1667, 0.8333, 0.5396], ["N", 0.0, 0.0, 0.5396], ["N", 0.1667, 0.3333, 0.5396], ["N", 0.3333, 0.6667, 0.5396], ["N", 0.3333, 0.1667, 0.5396], ["N", 0.5, 0.5, 0.5396], ["N", 0.6667, 0.8333, 0.5396], ["N", 0.5, 0.0, 0.5396], ["N", 0.6667, 0.3333, 0.5396], ["N", 0.8333, 0.6667, 0.5396], ["N", 0.8333, 0.1667, 0.5396], ["Ga", 0.0, 0.5, 0.497], ["Ga", 0.1667, 0.8333, 0.497], ["Ga", 0.0, 0.0, 0.497], ["Ga", 0.1667, 0.3333, 0.497], ["Ga", 0.3333, 0.6667, 0.497], ["Ga", 0.3333, 0.1667, 0.497], ["Ga", 0.5, 0.5, 0.497], ["Ga", 0.6667, 0.8333, 0.497], ["Ga", 0.5, 0.0, 0.497], ["Ga", 0.6667, 0.3333, 0.497], ["Ga", 0.8333, 0.6667, 0.497], ["Ga", 0.8333, 0.1667, 0.497], ["N", 0.1667, 0.6667, 0.4831], ["N", 0.3333, 1.0, 0.4831], ["N", 0.1667, 0.1667, 0.4831], ["N", 0.3333, 0.5, 0.4831], ["N", 0.5, 0.8333, 0.4831], ["N", 0.5, 0.3333, 0.4831], ["N", 0.6667, 0.6667, 0.4831], ["N", 0.8333, 1.0, 0.4831], ["N", 0.6667, 0.1667, 0.4831], ["N", 0.8333, 0.5, 0.4831], ["N", 0.0, 0.8333, 0.4831], ["N", 1.0, 0.3333, 0.4831], ["Ga", 0.1667, 0.6667, 0.4406], ["Ga", 0.3333, 1.0, 0.4406], ["Ga", 0.1667, 0.1667, 0.4406], ["Ga", 0.3333, 0.5, 0.4406], ["Ga", 0.5, 0.8333, 0.4406], ["Ga", 0.5, 0.3333, 0.4406], ["Ga", 0.6667, 0.6667, 0.4406], ["Ga", 0.8333, 1.0, 0.4406], ["Ga", 0.6667, 0.1667, 0.4406], ["Ga", 0.8333, 0.5, 0.4406], ["Ga", 0.0, 0.8333, 0.4406], ["Ga", 1.0, 0.3333, 0.4406], ["N", 0.0, 0.5, 0.4267], ["N", 0.1667, 0.8333, 0.4267], ["N", 0.0, 0.0, 0.4267], ["N", 0.1667, 0.3333, 0.4267], ["N", 0.3333, 0.6667, 0.4267], ["N", 0.3333, 0.1667, 0.4267], ["N", 0.5, 0.5, 0.4267], ["N", 0.6667, 0.8333, 0.4267], ["N", 0.5, 0.0, 0.4267], ["N", 0.6667, 0.3333, 0.4267], ["N", 0.8333, 0.6667, 0.4267], ["N", 0.8333, 0.1667, 0.4267], ["Ga", 0.0, 0.5, 0.3841], ["Ga", 0.1667, 0.8333, 0.3841], ["Ga", 0.0, 0.0, 0.3841], ["Ga", 0.1667, 0.3333, 0.3841], ["Ga", 0.3333, 0.6667, 0.3841], ["Ga", 0.3333, 0.1667, 0.3841], ["Ga", 0.5, 0.5, 0.3841], ["Ga", 0.6667, 0.8333, 0.3841], ["Ga", 0.5, 0.0, 0.3841], ["Ga", 0.6667, 0.3333, 0.3841], ["Ga", 0.8333, 0.6667, 0.3841], ["Ga", 0.8333, 0.1667, 0.3841], ["N", 0.1667, 0.6667, 0.3702], ["N", 0.3333, 1.0, 0.3702], ["N", 0.1667, 0.1667, 0.3702], ["N", 0.3333, 0.5, 0.3702], ["N", 0.5, 0.8333, 0.3702], ["N", 0.5, 0.3333, 0.3702], ["N", 0.6667, 0.6667, 0.3702], ["N", 0.8333, 1.0, 0.3702], ["N", 0.6667, 0.1667, 0.3702], ["N", 0.8333, 0.5, 0.3702], ["N", 0.0, 0.8333, 0.3702], ["N", 1.0, 0.3333, 0.3702], ["H", 0.3333, 1.0, 0.348], ["H", 0.1667, 0.1667, 0.348], ["H", 0.3333, 0.5, 0.348], ["H", 0.5, 0.8333, 0.348], ["H", 0.6667, 0.6667, 0.348], ["H", 0.6667, 0.1667, 0.348], ["H", 0.8333, 0.5, 0.348], ["H", 0.0, 0.8333, 0.348], ["H", 1.0, 0.3333, 0.348], ["Ga", 0.0071, 0.5055, 0.9994], ["Ga", 0.1806, 0.8441, 0.0005], ["Ga", 0.0082, 0.007, 0.9969], ["Ga", 0.1734, 0.343, 0.0001], ["Ga", 0.3359, 0.6722, 0.0007], ["Ga", 0.3446, 0.1772, 0.0013], ["Ga", 0.5033, 0.5059, 0.002], ["Ga", 0.6747, 0.8427, 0.0021], ["Ga", 0.5079, 0.0048, 0.9975], ["Ga", 0.672, 0.3364, 0.9991], ["Ga", 0.8416, 0.6702, 0.9984], ["Ga", 0.8433, 0.1763, 0.0022], ["N", 0.1708, 0.6723, 0.0147], ["N", 0.3477, 0.013, 0.0142], ["N", 0.1724, 0.1722, 0.0132], ["N", 0.3384, 0.5073, 0.0149], ["N", 0.5044, 0.8377, 0.0136], ["N", 0.5084, 0.3433, 0.0148], ["N", 0.6752, 0.6731, 0.0132], ["N", 0.844, 0.0071, 0.0139], ["N", 0.6723, 0.1694, 0.0139], ["N", 0.8386, 0.5044, 0.0129], ["N", 0.007, 0.8396, 0.0117], ["N", 0.0081, 0.3405, 0.0152], ["Ga", 0.1667, 0.6668, 0.0565], ["Ga", 0.336, 0.0019, 0.0564], ["Ga", 0.1668, 0.167, 0.0559], ["Ga", 0.3335, 0.5007, 0.0569], ["Ga", 0.5, 0.8343, 0.0563], ["Ga", 0.5014, 0.3345, 0.0568], ["Ga", 0.6683, 0.6673, 0.0564], ["Ga", 0.8358, 0.0014, 0.0565], ["Ga", 0.6665, 0.1665, 0.0561], ["Ga", 0.834, 0.5004, 0.0557], ["Ga", 0.0009, 0.8345, 0.0554], ["Ga", 0.0014, 0.3347, 0.0569], ["N", 0.0, 0.5, 0.0704], ["N", 0.1667, 0.8333, 0.0704], ["N", 0.0, 0.0, 0.0704], ["N", 0.1667, 0.3333, 0.0704], ["N", 0.3333, 0.6667, 0.0704], ["N", 0.3333, 0.1667, 0.0704], ["N", 0.5, 0.5, 0.0704], ["N", 0.6667, 0.8333, 0.0704], ["N", 0.5, 0.0, 0.0704], ["N", 0.6667, 0.3333, 0.0704], ["N", 0.8333, 0.6667, 0.0704], ["N", 0.8333, 0.1667, 0.0704], ["Ga", 0.0, 0.5, 0.1129], ["Ga", 0.1667, 0.8333, 0.1129], ["Ga", 0.0, 0.0, 0.1129], ["Ga", 0.1667, 0.3333, 0.1129], ["Ga", 0.3333, 0.6667, 0.1129], ["Ga", 0.3333, 0.1667, 0.1129], ["Ga", 0.5, 0.5, 0.1129], ["Ga", 0.6667, 0.8333, 0.1129], ["Ga", 0.5, 0.0, 0.1129], ["Ga", 0.6667, 0.3333, 0.1129], ["Ga", 0.8333, 0.6667, 0.1129], ["Ga", 0.8333, 0.1667, 0.1129], ["N", 0.1667, 0.6667, 0.1268], ["N", 0.3333, 1.0, 0.1268], ["N", 0.1667, 0.1667, 0.1268], ["N", 0.3333, 0.5, 0.1268], ["N", 0.5, 0.8333, 0.1268], ["N", 0.5, 0.3333, 0.1268], ["N", 0.6667, 0.6667, 0.1268], ["N", 0.8333, 1.0, 0.1268], ["N", 0.6667, 0.1667, 0.1268], ["N", 0.8333, 0.5, 0.1268], ["N", 0.0, 0.8333, 0.1268], ["N", 1.0, 0.3333, 0.1268], ["Ga", 0.1667, 0.6667, 0.1694], ["Ga", 0.3333, 1.0, 0.1694], ["Ga", 0.1667, 0.1667, 0.1694], ["Ga", 0.3333, 0.5, 0.1694], ["Ga", 0.5, 0.8333, 0.1694], ["Ga", 0.5, 0.3333, 0.1694], ["Ga", 0.6667, 0.6667, 0.1694], ["Ga", 0.8333, 1.0, 0.1694], ["Ga", 0.6667, 0.1667, 0.1694], ["Ga", 0.8333, 0.5, 0.1694], ["Ga", 0.0, 0.8333, 0.1694], ["Ga", 1.0, 0.3333, 0.1694], ["N", 0.0, 0.5, 0.1833], ["N", 0.1667, 0.8333, 0.1833], ["N", 0.0, 0.0, 0.1833], ["N", 0.1667, 0.3333, 0.1833], ["N", 0.3333, 0.6667, 0.1833], ["N", 0.3333, 0.1667, 0.1833], ["N", 0.5, 0.5, 0.1833], ["N", 0.6667, 0.8333, 0.1833], ["N", 0.5, 0.0, 0.1833], ["N", 0.6667, 0.3333, 0.1833], ["N", 0.8333, 0.6667, 0.1833], ["N", 0.8333, 0.1667, 0.1833], ["Ga", 0.0, 0.5, 0.2258], ["Ga", 0.1667, 0.8333, 0.2258], ["Ga", 0.0, 0.0, 0.2258], ["Ga", 0.1667, 0.3333, 0.2258], ["Ga", 0.3333, 0.6667, 0.2258], ["Ga", 0.3333, 0.1667, 0.2258], ["Ga", 0.5, 0.5, 0.2258], ["Ga", 0.6667, 0.8333, 0.2258], ["Ga", 0.5, 0.0, 0.2258], ["Ga", 0.6667, 0.3333, 0.2258], ["Ga", 0.8333, 0.6667, 0.2258], ["Ga", 0.8333, 0.1667, 0.2258], ["N", 0.1667, 0.6667, 0.2398], ["N", 0.3333, 1.0, 0.2398], ["N", 0.1667, 0.1667, 0.2398], ["N", 0.3333, 0.5, 0.2398], ["N", 0.5, 0.8333, 0.2398], ["N", 0.5, 0.3333, 0.2398], ["N", 0.6667, 0.6667, 0.2398], ["N", 0.8333, 1.0, 0.2398], ["N", 0.6667, 0.1667, 0.2398], ["N", 0.8333, 0.5, 0.2398], ["N", 0.0, 0.8333, 0.2398], ["N", 1.0, 0.3333, 0.2398], ["H", 0.3333, 1.0, 0.2619], ["H", 0.1667, 0.1667, 0.2619], ["H", 0.3333, 0.5, 0.2619], ["H", 0.5, 0.8333, 0.2619], ["H", 0.6667, 0.6667, 0.2619], ["H", 0.6667, 0.1667, 0.2619], ["H", 0.8333, 0.5, 0.2619], ["H", 0.0, 0.8333, 0.2619], ["H", 1.0, 0.3333, 0.2619], ["O", 0.2591, 0.4908, 0.694], ["Al", 0.0498, 0.3234, 0.7708], ["Al", 0.5003, 0.2107, 0.8811], ["Al", 0.2569, 0.429, 0.8244], ["N", 0.3706, 0.2211, 0.8565], ["O", 0.8416, 0.0102, 0.9076], ["O", 0.1026, 0.7035, 0.9182], ["O", 0.7477, 0.1705, 0.8032], ["Al", 0.4397, 0.7112, 0.8188], ["Al", 0.979, 0.2928, 0.6693], ["O", 0.8532, 0.6851, 0.6483], ["O", 0.0188, 0.4938, 0.9604], ["N", 0.0012, 0.3152, 0.9062], ["O", 0.4993, 0.031, 0.7678], ["Ga", 0.0084, 0.8596, 0.8611], ["Al", 0.2219, 0.3413, 0.7157], ["O", 0.8414, 0.5134, 0.7791], ["O", 0.5079, 0.0765, 0.8566], ["N", 0.1846, 0.3554, 0.9582], ["Ga", 0.5786, 0.5709, 0.7266], ["O", 0.1875, 0.3067, 0.7535], ["O", 0.6431, 0.3099, 0.9609], ["O", 0.3967, 0.5247, 0.7438], ["O", 0.327, 0.278, 0.7005], ["Ga", 0.431, 0.9399, 0.7333], ["O", 0.6115, 0.7538, 0.8079], ["Al", 0.3395, 0.5176, 0.9445], ["N", 0.179, 0.8576, 0.8556], ["O", 0.7022, 0.8533, 0.9611], ["Al", 0.4933, 0.9916, 0.9212], ["O", 0.8959, 0.1972, 0.7537], ["N", 0.9252, 0.8254, 0.9001], ["Al", 0.6616, 0.887, 0.7226], ["O", 0.0, 0.8329, 0.6999], ["Al", 0.9088, 0.8111, 0.74], ["O", 0.8126, 0.1852, 0.8542], ["Al", 0.2947, 0.5985, 0.7611], ["N", 0.5599, 0.2601, 0.8047], ["O", 0.876, 0.012, 0.8104], ["O", 0.8166, 0.6712, 0.957], ["O", 0.5481, 0.9904, 0.9582], ["Ga", 0.0164, 0.0126, 0.9122], ["O", 0.6425, 0.3953, 0.6487], ["O", 0.3541, 0.2171, 0.9609], ["O", 0.0531, 0.0448, 0.865], ["O", 0.8724, 0.3238, 0.6957], ["Al", 0.1345, 0.804, 0.7144], ["Al", 0.8914, 0.1656, 0.8216], ["O", 0.1899, 0.3417, 0.8589], ["O", 0.1595, 0.8732, 0.6493], ["O", 0.5009, 0.5433, 0.9613], ["Al", 0.664, 0.6829, 0.949], ["O", 0.4434, 0.9431, 0.6492], ["O", 0.6229, 0.6881, 0.9129], ["O", 0.723, 0.7543, 0.7275], ["O", 0.9991, 0.9922, 0.7433], ["Al", 0.7004, 0.1146, 0.7661], ["Ga", 0.3289, 0.0409, 0.8448], ["Al", 0.5143, 0.3697, 0.8286], ["O", 0.0521, 0.6948, 0.8021], ["O", 0.8501, 0.1465, 0.6486], ["O", 0.3913, 0.6362, 0.6477], ["O", 0.678, 0.834, 0.6486], ["Al", 0.4925, 0.6101, 0.881], ["Al", 0.5488, 0.6953, 0.6699], ["O", 0.8376, 0.5375, 0.8988], ["Al", 0.7602, 0.8316, 0.8938], ["Al", 0.6709, 0.6755, 0.836], ["Al", 0.9957, 0.8415, 0.6632], ["Al", 0.7665, 0.8778, 0.7882], ["Al", 0.3325, 0.9895, 0.6661], ["O", 0.982, 0.4559, 0.6514], ["O", 0.0981, 0.4999, 0.7598], ["O", 0.809, 0.989, 0.6996], ["Al", 0.2973, 0.4577, 0.6588], ["O", 0.8683, 0.1829, 0.9617], ["O", 0.4013, 0.586, 0.8466], ["O", 0.0624, 0.3132, 0.8087], ["O", 0.5354, 0.2465, 0.6991], ["O", 0.0268, 0.7317, 0.7449], ["O", 0.6491, 0.7803, 0.8641], ["Al", 0.1988, 0.2036, 0.9478], ["O", 0.3245, 0.6584, 0.9594], ["O", 0.5828, 0.5268, 0.8632], ["O", 0.4409, 0.1116, 0.9146], ["N", 0.5691, 0.5469, 0.6845], ["O", 0.1666, 0.581, 0.8681], ["O", 0.5425, 0.36, 0.907], ["Al", 0.0105, 0.3443, 0.945], ["Al", 0.8243, 0.987, 0.6625], ["Al", 0.6677, 0.3808, 0.7742], ["O", 0.3686, 0.1537, 0.6509], ["O", 0.0468, 0.0409, 0.9562], ["O", 0.3087, 0.568, 0.7971], ["Al", 0.7285, 0.5489, 0.6715], ["O", 0.672, 0.0824, 0.91], ["O", 0.0542, 0.2373, 0.6991], ["Al", 0.6812, 0.4677, 0.8837], ["O", 0.2407, 0.8656, 0.9639], ["Ga", 0.9481, 0.1033, 0.7272], ["O", 0.8275, 0.5374, 0.6984], ["O", 0.3592, 0.189, 0.7566], ["Al", 0.9573, 0.5091, 0.6868], ["O", 0.3691, 0.3709, 0.8062], ["O", 0.3981, 0.3952, 0.6426], ["O", 0.8616, 0.7431, 0.8367], ["O", 0.9678, 0.9742, 0.6487], ["O", 0.7016, 0.2721, 0.7502], ["O", 0.3367, 0.5199, 0.9056], ["O", 0.5654, 0.4419, 0.7544], ["N", 0.3062, 0.9745, 0.7074], ["Al", 0.2091, 0.2019, 0.871], ["Ga", 0.6915, 0.2365, 0.7113], ["Al", 0.8402, 0.1735, 0.8915], ["O", 0.1331, 0.3368, 0.6462], ["Al", 0.3782, 0.3651, 0.7673], ["O", 0.6927, 0.9395, 0.7601], ["Al", 0.0177, 0.6025, 0.7688], ["O", 0.5094, 0.7688, 0.6996], ["O", 0.1289, 0.6586, 0.6938], ["O", 0.6159, 0.0373, 0.7178], ["Al", 0.4714, 0.326, 0.6704], ["Al", 0.6577, 0.2003, 0.834], ["O", 0.3626, 0.8237, 0.9105], ["N", 0.3147, 0.7486, 0.7404], ["Ga", 0.9267, 0.6793, 0.9225], ["O", 0.3669, 0.8142, 0.8182], ["Al", 0.3697, 0.1616, 0.7192], ["Al", 0.212, 0.8135, 0.8174], ["Ga", 0.204, 0.7441, 0.8829], ["Al", 0.157, 0.4394, 0.8859], ["Ga", 0.7298, 0.0235, 0.9442], ["Al", 0.2426, 0.7437, 0.9416], ["O", 0.6579, 0.3338, 0.8593], ["O", 0.1911, 0.1759, 0.9101], ["O", 0.6659, 0.5366, 0.813], ["O", 0.8415, 0.7706, 0.7776], ["Al", 0.4195, 0.1152, 0.7847], ["Ga", 0.3064, 0.672, 0.704], ["Al", 0.8545, 0.6534, 0.8028], ["Al", 0.5037, 0.2602, 0.9388], ["O", 0.2777, 0.9937, 0.8056]]}, "structure_after_r2scan": {"lattice_angstrom": [[9.567, 5.524, 0.0], [-9.567, 5.524, 0.0], [0.0, 0.0, 45.999]], "sites_fractional": [["Ga", 0.9981, 0.4939, 0.6122], ["Ga", 0.1674, 0.8352, 0.6097], ["Ga", 0.9971, 0.9973, 0.6084], ["Ga", 0.1573, 0.3268, 0.6071], ["Ga", 0.3404, 0.6663, 0.6099], ["Ga", 0.3353, 0.1653, 0.6115], ["Ga", 0.4855, 0.4829, 0.6078], ["Ga", 0.6639, 0.8284, 0.6082], ["Ga", 0.4927, 0.9934, 0.6122], ["Ga", 0.6628, 0.3384, 0.6119], ["Ga", 0.8314, 0.6637, 0.6085], ["Ga", 0.8298, 0.1637, 0.609], ["N", 0.1678, 0.6645, 0.5989], ["N", 0.3312, 0.9985, 0.5954], ["N", 0.166, 0.1625, 0.5967], ["N", 0.3256, 0.4954, 0.5942], ["N", 0.5008, 0.8328, 0.5956], ["N", 0.4974, 0.3256, 0.5942], ["N", 0.6584, 0.6566, 0.5968], ["N", 0.83, 0.9965, 0.5952], ["N", 0.6616, 0.1663, 0.5989], ["N", 0.8345, 0.498, 0.5967], ["N", 0.9979, 0.8308, 0.5953], ["N", 0.9923, 0.3296, 0.5947], ["Ga", 0.1667, 0.6661, 0.5546], ["Ga", 0.3336, 0.0005, 0.5538], ["Ga", 0.1678, 0.1661, 0.5537], ["Ga", 0.3325, 0.4999, 0.5526], ["Ga", 0.4997, 0.8339, 0.5534], ["Ga", 0.4997, 0.3315, 0.553], ["Ga", 0.6654, 0.665, 0.5535], ["Ga", 0.8331, 0.0, 0.553], ["Ga", 0.665, 0.1668, 0.5549], ["Ga", 0.8334, 0.4988, 0.5541], ["Ga", 0.0003, 0.8332, 0.5531], ["Ga", 0.9987, 0.3334, 0.553], ["N", 0.0, 0.5, 0.5396], ["N", 0.1667, 0.8333, 0.5396], ["N", 0.0, 0.0, 0.5396], ["N", 0.1667, 0.3333, 0.5396], ["N", 0.3333, 0.6667, 0.5396], ["N", 0.3333, 0.1667, 0.5396], ["N", 0.5, 0.5, 0.5396], ["N", 0.6667, 0.8333, 0.5396], ["N", 0.5, 0.0, 0.5396], ["N", 0.6667, 0.3333, 0.5396], ["N", 0.8333, 0.6667, 0.5396], ["N", 0.8333, 0.1667, 0.5396], ["Ga", 0.0, 0.5, 0.497], ["Ga", 0.1667, 0.8333, 0.497], ["Ga", 0.0, 0.0, 0.497], ["Ga", 0.1667, 0.3333, 0.497], ["Ga", 0.3333, 0.6667, 0.497], ["Ga", 0.3333, 0.1667, 0.497], ["Ga", 0.5, 0.5, 0.497], ["Ga", 0.6667, 0.8333, 0.497], ["Ga", 0.5, 0.0, 0.497], ["Ga", 0.6667, 0.3333, 0.497], ["Ga", 0.8333, 0.6667, 0.497], ["Ga", 0.8333, 0.1667, 0.497], ["N", 0.1667, 0.6667, 0.4831], ["N", 0.3333, 1.0, 0.4831], ["N", 0.1667, 0.1667, 0.4831], ["N", 0.3333, 0.5, 0.4831], ["N", 0.5, 0.8333, 0.4831], ["N", 0.5, 0.3333, 0.4831], ["N", 0.6667, 0.6667, 0.4831], ["N", 0.8333, 1.0, 0.4831], ["N", 0.6667, 0.1667, 0.4831], ["N", 0.8333, 0.5, 0.4831], ["N", 0.0, 0.8333, 0.4831], ["N", 1.0, 0.3333, 0.4831], ["Ga", 0.1667, 0.6667, 0.4406], ["Ga", 0.3333, 1.0, 0.4406], ["Ga", 0.1667, 0.1667, 0.4406], ["Ga", 0.3333, 0.5, 0.4406], ["Ga", 0.5, 0.8333, 0.4406], ["Ga", 0.5, 0.3333, 0.4406], ["Ga", 0.6667, 0.6667, 0.4406], ["Ga", 0.8333, 1.0, 0.4406], ["Ga", 0.6667, 0.1667, 0.4406], ["Ga", 0.8333, 0.5, 0.4406], ["Ga", 0.0, 0.8333, 0.4406], ["Ga", 1.0, 0.3333, 0.4406], ["N", 0.0, 0.5, 0.4267], ["N", 0.1667, 0.8333, 0.4267], ["N", 0.0, 0.0, 0.4267], ["N", 0.1667, 0.3333, 0.4267], ["N", 0.3333, 0.6667, 0.4267], ["N", 0.3333, 0.1667, 0.4267], ["N", 0.5, 0.5, 0.4267], ["N", 0.6667, 0.8333, 0.4267], ["N", 0.5, 0.0, 0.4267], ["N", 0.6667, 0.3333, 0.4267], ["N", 0.8333, 0.6667, 0.4267], ["N", 0.8333, 0.1667, 0.4267], ["Ga", 0.0, 0.5, 0.3841], ["Ga", 0.1667, 0.8333, 0.3841], ["Ga", 0.0, 0.0, 0.3841], ["Ga", 0.1667, 0.3333, 0.3841], ["Ga", 0.3333, 0.6667, 0.3841], ["Ga", 0.3333, 0.1667, 0.3841], ["Ga", 0.5, 0.5, 0.3841], ["Ga", 0.6667, 0.8333, 0.3841], ["Ga", 0.5, 0.0, 0.3841], ["Ga", 0.6667, 0.3333, 0.3841], ["Ga", 0.8333, 0.6667, 0.3841], ["Ga", 0.8333, 0.1667, 0.3841], ["N", 0.1667, 0.6667, 0.3702], ["N", 0.3333, 1.0, 0.3702], ["N", 0.1667, 0.1667, 0.3702], ["N", 0.3333, 0.5, 0.3702], ["N", 0.5, 0.8333, 0.3702], ["N", 0.5, 0.3333, 0.3702], ["N", 0.6667, 0.6667, 0.3702], ["N", 0.8333, 1.0, 0.3702], ["N", 0.6667, 0.1667, 0.3702], ["N", 0.8333, 0.5, 0.3702], ["N", 0.0, 0.8333, 0.3702], ["N", 1.0, 0.3333, 0.3702], ["H", 0.3333, 1.0, 0.348], ["H", 0.1667, 0.1667, 0.348], ["H", 0.3333, 0.5, 0.348], ["H", 0.5, 0.8333, 0.348], ["H", 0.6667, 0.6667, 0.348], ["H", 0.6667, 0.1667, 0.348], ["H", 0.8333, 0.5, 0.348], ["H", 0.0, 0.8333, 0.348], ["H", 1.0, 0.3333, 0.348], ["Ga", 0.0026, 0.5022, 0.9995], ["Ga", 0.1768, 0.8417, 0.0007], ["Ga", 0.004, 0.0043, 0.9971], ["Ga", 0.1691, 0.3401, 0.0003], ["Ga", 0.3317, 0.6698, 0.0006], ["Ga", 0.3407, 0.175, 0.0014], ["Ga", 0.499, 0.5035, 0.0021], ["Ga", 0.6707, 0.84, 0.0021], ["Ga", 0.5036, 0.002, 0.9974], ["Ga", 0.6675, 0.3332, 0.9992], ["Ga", 0.8368, 0.6673, 0.9985], ["Ga", 0.839, 0.1731, 0.0023], ["N", 0.1671, 0.6697, 0.0147], ["N", 0.3444, 0.0111, 0.0143], ["N", 0.1688, 0.1696, 0.0134], ["N", 0.3345, 0.5053, 0.015], ["N", 0.5007, 0.8354, 0.0136], ["N", 0.5047, 0.3413, 0.0149], ["N", 0.6712, 0.6707, 0.0135], ["N", 0.8401, 0.0042, 0.014], ["N", 0.6686, 0.1666, 0.014], ["N", 0.8344, 0.502, 0.013], ["N", 0.0032, 0.837, 0.0118], ["N", 0.004, 0.3376, 0.0153], ["Ga", 0.1663, 0.6665, 0.0565], ["Ga", 0.3358, 0.0018, 0.0563], ["Ga", 0.1664, 0.1668, 0.0559], ["Ga", 0.333, 0.5006, 0.0569], ["Ga", 0.4994, 0.8339, 0.0562], ["Ga", 0.5009, 0.3342, 0.0567], ["Ga", 0.6678, 0.667, 0.0563], ["Ga", 0.8354, 0.0011, 0.0564], ["Ga", 0.666, 0.1662, 0.0561], ["Ga", 0.8334, 0.5001, 0.0557], ["Ga", 0.0003, 0.8341, 0.0553], ["Ga", 0.0009, 0.3344, 0.0569], ["N", 0.0, 0.5, 0.0704], ["N", 0.1667, 0.8333, 0.0704], ["N", 0.0, 0.0, 0.0704], ["N", 0.1667, 0.3333, 0.0704], ["N", 0.3333, 0.6667, 0.0704], ["N", 0.3333, 0.1667, 0.0704], ["N", 0.5, 0.5, 0.0704], ["N", 0.6667, 0.8333, 0.0704], ["N", 0.5, 0.0, 0.0704], ["N", 0.6667, 0.3333, 0.0704], ["N", 0.8333, 0.6667, 0.0704], ["N", 0.8333, 0.1667, 0.0704], ["Ga", 0.0, 0.5, 0.1129], ["Ga", 0.1667, 0.8333, 0.1129], ["Ga", 0.0, 0.0, 0.1129], ["Ga", 0.1667, 0.3333, 0.1129], ["Ga", 0.3333, 0.6667, 0.1129], ["Ga", 0.3333, 0.1667, 0.1129], ["Ga", 0.5, 0.5, 0.1129], ["Ga", 0.6667, 0.8333, 0.1129], ["Ga", 0.5, 0.0, 0.1129], ["Ga", 0.6667, 0.3333, 0.1129], ["Ga", 0.8333, 0.6667, 0.1129], ["Ga", 0.8333, 0.1667, 0.1129], ["N", 0.1667, 0.6667, 0.1268], ["N", 0.3333, 1.0, 0.1268], ["N", 0.1667, 0.1667, 0.1268], ["N", 0.3333, 0.5, 0.1268], ["N", 0.5, 0.8333, 0.1268], ["N", 0.5, 0.3333, 0.1268], ["N", 0.6667, 0.6667, 0.1268], ["N", 0.8333, 1.0, 0.1268], ["N", 0.6667, 0.1667, 0.1268], ["N", 0.8333, 0.5, 0.1268], ["N", 0.0, 0.8333, 0.1268], ["N", 1.0, 0.3333, 0.1268], ["Ga", 0.1667, 0.6667, 0.1694], ["Ga", 0.3333, 1.0, 0.1694], ["Ga", 0.1667, 0.1667, 0.1694], ["Ga", 0.3333, 0.5, 0.1694], ["Ga", 0.5, 0.8333, 0.1694], ["Ga", 0.5, 0.3333, 0.1694], ["Ga", 0.6667, 0.6667, 0.1694], ["Ga", 0.8333, 1.0, 0.1694], ["Ga", 0.6667, 0.1667, 0.1694], ["Ga", 0.8333, 0.5, 0.1694], ["Ga", 0.0, 0.8333, 0.1694], ["Ga", 1.0, 0.3333, 0.1694], ["N", 0.0, 0.5, 0.1833], ["N", 0.1667, 0.8333, 0.1833], ["N", 0.0, 0.0, 0.1833], ["N", 0.1667, 0.3333, 0.1833], ["N", 0.3333, 0.6667, 0.1833], ["N", 0.3333, 0.1667, 0.1833], ["N", 0.5, 0.5, 0.1833], ["N", 0.6667, 0.8333, 0.1833], ["N", 0.5, 0.0, 0.1833], ["N", 0.6667, 0.3333, 0.1833], ["N", 0.8333, 0.6667, 0.1833], ["N", 0.8333, 0.1667, 0.1833], ["Ga", 0.0, 0.5, 0.2258], ["Ga", 0.1667, 0.8333, 0.2258], ["Ga", 0.0, 0.0, 0.2258], ["Ga", 0.1667, 0.3333, 0.2258], ["Ga", 0.3333, 0.6667, 0.2258], ["Ga", 0.3333, 0.1667, 0.2258], ["Ga", 0.5, 0.5, 0.2258], ["Ga", 0.6667, 0.8333, 0.2258], ["Ga", 0.5, 0.0, 0.2258], ["Ga", 0.6667, 0.3333, 0.2258], ["Ga", 0.8333, 0.6667, 0.2258], ["Ga", 0.8333, 0.1667, 0.2258], ["N", 0.1667, 0.6667, 0.2398], ["N", 0.3333, 1.0, 0.2398], ["N", 0.1667, 0.1667, 0.2398], ["N", 0.3333, 0.5, 0.2398], ["N", 0.5, 0.8333, 0.2398], ["N", 0.5, 0.3333, 0.2398], ["N", 0.6667, 0.6667, 0.2398], ["N", 0.8333, 1.0, 0.2398], ["N", 0.6667, 0.1667, 0.2398], ["N", 0.8333, 0.5, 0.2398], ["N", 0.0, 0.8333, 0.2398], ["N", 1.0, 0.3333, 0.2398], ["H", 0.3333, 1.0, 0.2619], ["H", 0.1667, 0.1667, 0.2619], ["H", 0.3333, 0.5, 0.2619], ["H", 0.5, 0.8333, 0.2619], ["H", 0.6667, 0.6667, 0.2619], ["H", 0.6667, 0.1667, 0.2619], ["H", 0.8333, 0.5, 0.2619], ["H", 0.0, 0.8333, 0.2619], ["H", 1.0, 0.3333, 0.2619], ["O", 0.2553, 0.4926, 0.6939], ["Al", 0.0402, 0.3206, 0.7711], ["Al", 0.4902, 0.2056, 0.8813], ["Al", 0.2464, 0.4233, 0.8246], ["N", 0.3597, 0.2166, 0.8571], ["O", 0.8291, 0.0039, 0.908], ["O", 0.0951, 0.7012, 0.9187], ["O", 0.7382, 0.1673, 0.8031], ["Al", 0.4281, 0.7049, 0.8193], ["Al", 0.9804, 0.294, 0.67], ["O", 0.8534, 0.6848, 0.6488], ["O", 0.0079, 0.4859, 0.9608], ["N", 0.9918, 0.309, 0.9065], ["O", 0.4915, 0.0273, 0.7682], ["Ga", 0.9966, 0.855, 0.8616], ["Al", 0.2239, 0.3474, 0.7168], ["O", 0.8308, 0.511, 0.7792], ["O", 0.4968, 0.0718, 0.8568], ["N", 0.1771, 0.3509, 0.9586], ["Ga", 0.5718, 0.5681, 0.7271], ["O", 0.1771, 0.3011, 0.7542], ["O", 0.6334, 0.3012, 0.9614], ["O", 0.3834, 0.5152, 0.7429], ["O", 0.326, 0.2803, 0.7008], ["Ga", 0.427, 0.9378, 0.7336], ["O", 0.6008, 0.7494, 0.8086], ["Al", 0.3317, 0.5132, 0.9446], ["N", 0.1679, 0.8546, 0.8563], ["O", 0.6963, 0.8488, 0.9614], ["Al", 0.4868, 0.9888, 0.9211], ["O", 0.8883, 0.1942, 0.7536], ["N", 0.913, 0.8196, 0.9008], ["Al", 0.6603, 0.8872, 0.7232], ["O", 0.9968, 0.8334, 0.7002], ["Al", 0.9029, 0.8098, 0.7415], ["O", 0.8017, 0.1815, 0.8543], ["Al", 0.285, 0.5942, 0.761], ["N", 0.5486, 0.2545, 0.8049], ["O", 0.8651, 0.008, 0.8116], ["O", 0.8077, 0.6646, 0.9574], ["O", 0.5417, 0.985, 0.9582], ["Ga", 0.006, 0.0086, 0.9122], ["O", 0.6422, 0.3965, 0.649], ["O", 0.3469, 0.2136, 0.9612], ["O", 0.0403, 0.0399, 0.866], ["O", 0.872, 0.3247, 0.6961], ["Al", 0.1293, 0.8042, 0.715], ["Al", 0.8807, 0.1625, 0.8218], ["O", 0.1781, 0.336, 0.8589], ["O", 0.1596, 0.8732, 0.6495], ["O", 0.4933, 0.5401, 0.9617], ["Al", 0.6565, 0.6786, 0.949], ["O", 0.4445, 0.9447, 0.6497], ["O", 0.6112, 0.6832, 0.9133], ["O", 0.718, 0.7516, 0.7281], ["O", 0.9957, 0.9905, 0.7443], ["Al", 0.6923, 0.1111, 0.7659], ["Ga", 0.3178, 0.0373, 0.8449], ["Al", 0.5037, 0.3638, 0.8291], ["O", 0.0401, 0.6894, 0.8029], ["O", 0.8518, 0.1472, 0.6491], ["O", 0.3928, 0.6358, 0.6478], ["O", 0.6793, 0.8353, 0.6491], ["Al", 0.4807, 0.6045, 0.8813], ["Al", 0.5491, 0.6975, 0.6705], ["O", 0.8289, 0.5317, 0.8987], ["Al", 0.7482, 0.8258, 0.8939], ["Al", 0.6586, 0.6693, 0.8365], ["Al", 0.9963, 0.8417, 0.6635], ["Al", 0.7561, 0.8742, 0.7893], ["Al", 0.3321, 0.9892, 0.6666], ["O", 0.9822, 0.4569, 0.6518], ["O", 0.0889, 0.4977, 0.7603], ["O", 0.8083, 0.989, 0.7003], ["Al", 0.2987, 0.4578, 0.6595], ["O", 0.8614, 0.1774, 0.962], ["O", 0.3902, 0.579, 0.8467], ["O", 0.0512, 0.3104, 0.809], ["O", 0.5332, 0.2462, 0.6993], ["O", 0.0216, 0.7319, 0.7456], ["O", 0.6353, 0.7742, 0.8646], ["Al", 0.191, 0.1988, 0.9478], ["O", 0.3154, 0.6532, 0.9595], ["O", 0.5721, 0.5217, 0.8639], ["O", 0.4309, 0.1064, 0.9149], ["N", 0.5662, 0.5464, 0.6847], ["O", 0.155, 0.5761, 0.8687], ["O", 0.5359, 0.3554, 0.9075], ["Al", 0.0021, 0.3385, 0.945], ["Al", 0.8258, 0.988, 0.6634], ["Al", 0.6578, 0.3766, 0.7748], ["O", 0.3685, 0.1533, 0.6512], ["O", 0.0396, 0.0368, 0.9566], ["O", 0.301, 0.5626, 0.7969], ["Al", 0.7268, 0.5496, 0.672], ["O", 0.6647, 0.0838, 0.9104], ["O", 0.0555, 0.2396, 0.6998], ["Al", 0.6722, 0.463, 0.8837], ["O", 0.2386, 0.8636, 0.9642], ["Ga", 0.9493, 0.1047, 0.7279], ["O", 0.8236, 0.535, 0.6989], ["O", 0.3514, 0.1853, 0.7567], ["Al", 0.9551, 0.5095, 0.6871], ["O", 0.3577, 0.3639, 0.8067], ["O", 0.3971, 0.3937, 0.6427], ["O", 0.8494, 0.7383, 0.8375], ["O", 0.9682, 0.9743, 0.649], ["O", 0.6938, 0.2699, 0.7507], ["O", 0.3264, 0.5145, 0.9058], ["O", 0.5556, 0.439, 0.7551], ["N", 0.3028, 0.9736, 0.7077], ["Al", 0.1975, 0.1968, 0.8713], ["Ga", 0.6908, 0.2373, 0.7118], ["Al", 0.8309, 0.1699, 0.8914], ["O", 0.134, 0.3389, 0.6466], ["Al", 0.368, 0.3584, 0.7679], ["O", 0.6852, 0.9356, 0.7609], ["Al", 0.0074, 0.5994, 0.7694], ["O", 0.5082, 0.7694, 0.7], ["O", 0.1255, 0.6599, 0.6943], ["O", 0.6148, 0.0379, 0.719], ["Al", 0.4704, 0.326, 0.6707], ["Al", 0.6463, 0.1953, 0.8339], ["O", 0.3563, 0.8206, 0.9105], ["N", 0.3124, 0.7468, 0.7408], ["Ga", 0.9177, 0.6739, 0.9224], ["O", 0.3526, 0.8053, 0.8194], ["Al", 0.3673, 0.1618, 0.7192], ["Al", 0.1999, 0.8084, 0.8181], ["Ga", 0.1947, 0.7405, 0.883], ["Al", 0.1454, 0.4338, 0.8859], ["Ga", 0.7234, 0.0194, 0.9439], ["Al", 0.2377, 0.7424, 0.9414], ["O", 0.6463, 0.3292, 0.8591], ["O", 0.1828, 0.171, 0.9103], ["O", 0.6553, 0.5312, 0.8138], ["O", 0.8326, 0.7684, 0.7786], ["Al", 0.4089, 0.109, 0.7849], ["Ga", 0.3041, 0.6738, 0.7041], ["Al", 0.8437, 0.649, 0.8036], ["Al", 0.4956, 0.2548, 0.939], ["O", 0.2673, 0.9876, 0.8057]]}, "definitions": "The barrier for holes is the channel's valence edge less the insulator's, and that for electrons is the insulator's conduction edge less the channel's. By our own rule, the glass's valence edge passes over one filled level for every 20 anions, which in oxides usually puts it 0.2 to 0.7 eV under the highest, and with nitrogen can put it further. Its conduction edge passes over up to as many empty levels that are spread over fewer than ten atoms.", "run_times": ["r²SCAN and HSE06 on the channel's crystal (4 atoms): 11 s on 16 vCPUs (Intel Xeon).", "melt, quench and vibrations of the glass with PET-MAD, 6 runs (124 atoms): 2,200 to 2,322 s each on 4 vCPUs (AMD EPYC).", "r²SCAN relaxation of the glass in the DFT code, 6 runs (124 atoms): 117 to 654 s each on 16 vCPUs (AMD EPYC, Intel Xeon).", "levels of the glass in the DFT code, once with HSE06 and twice with dielectric-dependent PBE0, 6 runs (124 atoms): 199 to 460 s each on 16 vCPUs (AMD EPYC, Intel Xeon).", "melt and quench of the insulator on the channel with PET-MAD, 10 runs (310 atoms): 1,285 to 2,459 s each on 16 vCPUs (AMD EPYC).", "r²SCAN relaxation of the stack in the DFT code, 10 runs (400 atoms): 300 to 964 s each on 16 vCPUs (AMD EPYC, Intel Xeon)."]}